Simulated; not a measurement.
{"formula": "WB", "space_group": "I4_1/amd", "property": "the elastic constants, and the bulk, shear and Young's moduli", "method": {"name": "small strains, starting from the crystal as relaxed in RPBE", "program": "our DFT code", "run_in": "RPBE", "as_run": ["Our DFT code strained the relaxed crystal, in RPBE."], "in_general": "The cell is strained slightly along each independent direction, its atoms are relaxed, and the elastic constants are read from the stresses, in the ground state's own method and magnetic order. The moduli are Hill's means for a dense polycrystal at 0 K. They say how a perfect crystal gives at first, and nothing of when it yields or breaks. Our DFT code, VASP or ABINIT gives the forces and stresses, and our own scripts fit the constants to them. Outside our DFT code they also relax the atoms, and they correct VASP's stress for its cutoff."}, "notes": ["Our DFT code strained the relaxed crystal, in RPBE."], "values": {"bulk_modulus_in_GPa": 332, "shear_modulus_in_GPa": 196, "Young's_modulus_in_GPa": 492}, "structure": {"origin_choice": 2, "cell": {"a": 3.156, "c": 17.046}, "sites": [["W", "8e", 0, 0.25, 0.0719], ["B", "8e", 0, 0.25, 0.2188]], "relaxed_in": "RPBE", "starting_structure": "a measured one from the Crystallography Open Database"}, "notes_on_the_results": {"notes": ["Elastic constants in GPa (atoms relaxed under strains of about 2%, x along a and y in the plane of a and b): C₁₁ = 541, C₁₂ = 227, C₁₃ = 226, C₃₃ = 549, C₄₄ = 218, C₆₆ = 243.", "A polycrystal, by Hill's mean: bulk modulus 332 GPa, shear modulus 196 GPa, Young's modulus 492 GPa, Poisson's ratio 0.25."]}, "run_times": {"this_calculation": ["Our DFT code, RPBE relaxation in a fixed cell for the elastic constants, 4 runs (8 atoms, 21×21×21 k-mesh): from 67 s (4 steps) to 2.1 min (5 steps) on 16 vCPUs (AMD EPYC), summing to 6.2 min."]}}